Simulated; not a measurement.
{"formula": "YMgCo", "space_group": "C2/m", "property": "electric field gradients and quadrupole couplings", "method": {"name": "r²SCAN", "program": "dft", "known_error": "In our tests on 74 crystals, none a known magnet or with a U, 83 quadrupole couplings lay typically 10% from the measured ones, but small ones can be far off, and in four salts with nearly degenerate d orbitals Fe's Mössbauer splittings were mostly 1.6 to 3 times too large."}, "notes": ["The gradients are for atoms at rest. Vzz is the tensor's principal value of largest size. A coupling is the size of eQVzz/h, for the isotope's tabulated quadrupole moment Q (Stone, IAEA, INDC(NDS)-0833, 2021).", "The gradients are those of the magnetic state, whose order, uneven filling of the orbitals or slight distortion can give a site a gradient or an asymmetry that the structure's symmetry forbids. Where it makes a site's atoms differ, the largest is given. An NQR line leaves out the hyperfine field of that order, which would split it.", "The remaining notes are on the crystal's structure and ground state.", "r²SCAN puts the magnetic metals Cr, Fe and Co too low in energy beside many of their compounds, so one that has been made can seem unstable, most of all where that element is among its competing phases.", "r²SCAN can give a metal moments that are too large, or that the real one lacks, and can choose the wrong order."], "caution": "Some of these results are doubtful; see the notes after them.", "structure": {"cell": {"a": 13.108, "b": 3.833, "c": 5.314, "beta": 101.63}, "sites": [["Y", "4i", 0.1404, 0, 0.3302], ["Mg", "4i", 0.4194, 0, 0.2071], ["Co", "4i", 0.2351, 0, 0.892]], "relaxed_in": "r²SCAN", "starting_structure": "a calculated one from the Alexandria database"}, "values": {"sites": {"Y": {"Vzz_1e21_V_per_m2": -3.25, "asymmetry": 0.5}, "Mg": {"Vzz_1e21_V_per_m2": -1.47, "asymmetry": 0.14, "isotope": "25Mg", "quadrupole_coupling_size_MHz": 7.06, "highest_NQR_line_MHz": 2.11}, "Co": {"Vzz_1e21_V_per_m2": -4.23, "asymmetry": 0.0, "Vzz_axis": "at 60° to its shortest bond (to Co)", "isotope": "59Co", "quadrupole_coupling_size_MHz": 42.9, "highest_NQR_line_MHz": 9.2}}}, "ground_state": {"method": "r²SCAN", "program": "dft", "energy_above_hull_meV_per_atom": 70, "magnetic_order": "antiferromagnetic"}, "notes_on_the_results": {"notes": ["By Löwdin's projections, Co's d orbitals hold 7.92 electrons, and dxy + dx²−y² − (dxz + dyz)/2 − dz² is −0.15, with z along the axis of Vzz. These counts move charge from anions to cations, so they compare only between sites with like neighbours, and to about 0.03 electron. A positive imbalance makes Vzz more positive, but uneven p orbitals, which aren't counted, often outweigh it.", "At Y and Mg, a coarser mesh of k-points may change the gradient by up to a quarter, or by 0.04 × 10²¹ V/m² where it is small.", "The remaining notes are on the crystal's structure and ground state.", "Another structure of this formula, one from Alexandria in space group Cmcm, lies 55 meV per atom below the crystal."]}, "run_times": {"this_property": ["r²SCAN single point with electric field gradients, 2 runs (12 atoms, spin-polarised): 67 s (400 k-points) and 97 s (756 k-points) on 16 vCPUs (Intel Xeon).", "r²SCAN single point (12 atoms, 400 k-points, spin-polarised): 92 s on 16 vCPUs (Intel Xeon).", "Together these used 68 vCPU-minutes."]}}